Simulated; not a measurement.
{"formula": "CaMgSe2", "space_group": "R-3m", "property": "electric field gradients and quadrupole couplings", "method": {"name": "r²SCAN", "program": "dft", "known_error": "In our tests on 74 crystals, 83 quadrupole couplings of various elements lay typically 10% from the measured ones, and within 25% four times in five, though small ones can be far off."}, "notes": ["The gradients are for atoms at rest. Vzz is the tensor's principal value of largest size. A coupling is the size of eQVzz/h, for the isotope's tabulated quadrupole moment Q (Stone, IAEA, INDC(NDS)-0833, 2021).", "The remaining notes are on the crystal's structure and ground state.", "The gap in r²SCAN is typically 20 to 30% too narrow, by our tests."], "values": {"sites": {"Ca": {"Vzz_1e21_V_per_m2": -0.28, "asymmetry": 0.0, "isotope": "43Ca", "quadrupole_coupling_size_MHz": 0.274, "highest_NQR_line_MHz": 0.059}, "Mg": {"Vzz_1e21_V_per_m2": 0.143, "asymmetry": 0.0, "Vzz_axis": "along c", "isotope": "25Mg", "quadrupole_coupling_size_MHz": 0.689, "highest_NQR_line_MHz": 0.207}, "Se": {"Vzz_1e21_V_per_m2": -1.18, "asymmetry": 0.0}}}, "structure": {"cell": {"a": 4.034, "c": 19.771}, "sites": [["Ca", "3a", 0, 0, 0], ["Mg", "3b", 0, 0, 0.5], ["Se", "6c", 0, 0, 0.2433]], "relaxed_in": "r²SCAN", "starting_structure": "a calculated one from the Alexandria database"}, "ground_state": {"method": "r²SCAN", "program": "dft", "energy_above_hull_meV_per_atom": 27, "magnetic_order": "none"}, "run_times": {"this_property": ["r²SCAN single point with electric field gradients (4 atoms, 500 k-points): 5 s on 4 vCPUs (AMD EPYC)."]}}